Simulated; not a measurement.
{"formula": "LaMg4Cu", "space_group": "Pmma", "property": "Bader charges", "method": {"name": "r²SCAN, with Bader's analysis of the density", "program": "our DFT code", "known_error": "In our tests on over 100 crystals, our DFT code's and VASP's mean charges of an element differed by 0.01 e in the median, and by about 0.3 e at most, in perchlorates, where our DFT code's match a calculation with all the electrons."}, "notes": ["Sites are numbered by element in the order of the structure's list, and are given only where an element's atoms differ by 0.05 e or more.", "A Bader charge is not an oxidation state: in a salt it's usually smaller, and in an alloy it also counts how the atoms share the space.", "Our own script averages the atoms' charges, and gives any maximum of the density on a bond between two like atoms of a non-metal or metalloid to those atoms.", "Electrons between the atoms, as in an electride, count as an atom's unless the density has a maximum there."], "structure": {"cell": {"a": 8.588, "b": 4.32, "c": 7.583}, "sites": [["La", "2e", 0.25, 0, 0.4023], ["Mg", "2a", 0, 0, 0], ["Mg", "2f", 0.25, 0.5, 0.0484], ["Mg", "4j", 0.0637, 0.5, 0.7027], ["Cu", "2e", 0.25, 0, 0.8031]], "relaxed_in": "r²SCAN", "starting_structure": "a calculated one from the Alexandria database"}, "values": {"mean_charges_e": {"La": 1.01, "Mg": 0.68, "Cu": -3.73}, "charges_of_unlike_sites_e": {"Mg1": 1.13, "Mg2": 0.27, "Mg3": 0.66}, "mean_basin_volumes_Å3": {"La": 29.9, "Mg": 15.8, "Cu": 47.6}}, "ground_state": {"method": "r²SCAN", "program": "our DFT code", "energy_above_hull_meV_per_atom": 16, "magnetic_order": "none"}, "run_times": {"this_property": ["Our DFT code, r²SCAN single point with Bader charges (12 atoms, 320 k-points): 11 s on 16 vCPUs (AMD EPYC)."]}}